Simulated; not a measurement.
{"formula": "KGdSe2", "space_group": "R-3m", "property": "refractive index and optical absorption", "method": {"name": "r²SCAN+rVV10 by independent particles, moved to HSE06's gap, without excitons, local fields, phonons or spin–orbit coupling", "program": "dft", "known_error": "We have no test on magnets, and in our tests on 54 other crystals with direct gaps over 1.2 eV, it missed the refractive index measured below the gap by 3% on average."}, "notes": ["In a magnet one shift for all transitions is crude, and those within an ion's own shell, which colour many such crystals, are missing. r²SCAN+rVV10 misplaces the f levels of Gd, so the transitions from or to them are unreliable.", "The onsets share the error of HSE06's gap. In our tests on 150 semiconductors to which it gave 1 to 4 eV, HSE06 missed the measured gap by 0.3 eV on average, and was up to about 1 eV too narrow in ionic ones.", "The remaining notes are on the crystal's structure and ground state.", "The gap in r²SCAN+rVV10 is typically 20 to 30% too narrow, by our tests.", "r²SCAN+rVV10 can choose the wrong magnetic order, or give one to a crystal that really has none."], "caution": "Some of these results are doubtful; see the notes after them.", "values": {"refractive_index_at_long_wavelengths": 2.3, "electronic_permittivity": 5.29, "refractive_index_at_589_nm": 2.46, "refractive_index_at_589_nm_by_polarisation": {"across c": 2.52, "along c": 2.33}, "birefringence_at_long_wavelengths": 0.134, "birefringence_at_589_nm": 0.189, "abbe_number": 10, "onset_of_direct_absorption_at_1_per_μm_eV": 3.28, "onset_above_band_gap_eV": 0.53, "onset_of_direct_absorption_at_10_per_μm_eV": 3.45, "direct_absorption_at_589_nm_per_μm": 0, "efficiency_of_an_ideal_solar_cell_0.5_μm_thick_by_direct_absorption_percent": 2.0}, "structure": {"cell": {"a": 4.219, "c": 22.66}, "sites": [["K", "3a", 0, 0, 0], ["Gd", "3b", 0, 0, 0.5], ["Se", "6c", 0, 0, 0.2365]], "relaxed_in": "r²SCAN+rVV10", "starting_structure": "a calculated one from the Alexandria database"}, "ground_state": {"method": "r²SCAN+rVV10", "program": "dft", "energy_above_hull_meV_per_atom": 0, "magnetic_order": "antiferromagnetic"}, "notes_on_the_results": {"notes": ["Every transition is moved up by 0.44 eV, which makes the least direct gap 2.76 eV, as in HSE06. That is also its band gap.", "The transition across r²SCAN+rVV10's least direct gap is forbidden or nearly so: its Kane energy 2|p|²/m is under 0.01 eV. The first transition at that point whose mean Kane energy is 1 eV or more lies 0.67 eV higher.", "Direct absorption that is under 1 per μm, but can still matter in a thick piece, begins at the least direct gap of 2.76 eV.", "Some polarisation reaches 1 per μm at 3.26 eV, and at 3.41 eV all of them do, a spread of 0.15 eV. By axis, it is first reached at 3.27 eV across c and 3.40 eV along c.", "Up to 10 eV, the mean ε₂, smoothed by 0.1 eV, has peaks of 7.6 at 4.0 eV and 7.6 at 6.6 eV.", "Sunlight (AM1.5G) offers 3.5 mA/cm² above the band gap of 2.76 eV, of which a film 500 nm thick on a mirror, with no reflection at its front, absorbs 0.9. With only the radiative loss of a perfect absorber with that gap, a film's efficiency would be 2.0%.", "The order of its spins splits polarisations that the given structure makes alike, so the spread of the onsets is unsure, and the birefringence may owe something to that order."]}, "run_times": {"this_property": ["HSE06 single point with band energies (16 atoms, 20 k-points, bands at 6 k-points, spin-polarised): 87 s on 16 vCPUs (AMD EPYC).", "PBEsol+U single point (16 atoms, 6 k-points, spin-polarised): 15 s on 4 vCPUs (Intel Xeon).", "HSE06 single point (16 atoms, 20 k-points, spin-polarised): 33 s on 16 vCPUs (AMD EPYC).", "r²SCAN+rVV10 single point with independent-particle optics (16 atoms, 128 k-points, 64-point k-mesh for the optics, 249 bands, k·p interpolation between the k-points, spin-polarised): 2.1 min on 16 vCPUs (AMD EPYC).", "r²SCAN+rVV10 single point with independent-particle optics (16 atoms, 128 k-points, 1 k-point for the optics, 78 empty bands, spin-polarised): 81 s on 16 vCPUs (AMD EPYC).", "Together these used 88 vCPU-minutes."]}}